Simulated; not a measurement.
{"formula": "Gd2Mo2C3", "space_group": "C2/m", "property": "Mössbauer parameters", "of": {"nucleus": "155Gd"}, "method": {"name": "r²SCAN", "program": "dft", "known_error": "In our tests its isomer shifts missed 17 measured ones by 0.02 mm/s on average, of a range of 0.7."}, "notes": ["The parameters are for atoms at rest. Velocities are for the γ ray of 86.5 keV. The coupling is eQVzz, for the ground level's tabulated quadrupole moment Q of +1270 mb (Stone, IAEA, INDC(NDS)-0833, 2021).", "The isomer shift is against a source in SmPd₃, from the density at the nucleus by a straight line that is fitted to the measured shifts of 17 sites. Thirteen of those sites are in closely related silicides, and none is in an oxide. In our tests on three metals, Vzz was 0.4 to 1.6 times the measured one.", "Spin–orbit coupling is left out, which can move the gradients at and beside Gd. In our tests it moved some heavy elements' by next to nothing, and Bi's in Bi₂Se₃ by over half.", "The gradients are those of the magnetic state, whose order, uneven filling of the orbitals or slight distortion can give a site a gradient or an asymmetry that the structure's symmetry forbids.", "The remaining notes are on the crystal's structure and ground state.", "r²SCAN can choose the wrong magnetic order in a metal."], "caution": "The crystal's structure or ground state is in some doubt; see the notes after the results.", "structure": {"cell": {"a": 11.896, "b": 3.365, "c": 5.773, "beta": 113.6}, "sites": [["Gd", "4i", 0.3917, 0, 0.1809], ["Mo", "4i", 0.1587, 0, 0.3238], ["C", "2a", 0, 0, 0], ["C", "4i", 0.2497, 0, 0.73]], "relaxed_in": "r²SCAN", "starting_structure": "a measured one from the Crystallography Open Database"}, "values": {"sites": {"Gd": {"isomer_shift_mm_per_s": 0.44, "quadrupole_coupling_mm_per_s": -3.89, "Vzz_1e21_V_per_m2": -8.85, "asymmetry": 0.55, "Vzz_axis": "at 86° to its shortest bond (to C)"}}}, "ground_state": {"method": "r²SCAN", "program": "dft", "energy_above_hull_meV_per_atom": 0, "magnetic_order": "antiferromagnetic"}, "notes_on_the_results": {"notes": ["No hyperfine field is given, since in our tests at Eu and Gd its contact part was 3 to 8 times the whole measured field.", "The remaining notes are on the crystal's structure and ground state.", "Learned potentials relaxed some other structures of this formula and put them higher, and DFT didn't calculate them, so one may still be lower."]}, "run_times": {"this_property": ["r²SCAN single point with electric field gradients, 2 runs (14 atoms, spin-polarised): 42 s (540 k-points) and 1.8 min (960 k-points) on 16 vCPUs (AMD EPYC)."]}}